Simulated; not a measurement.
{"formula": "K3ScOs2O9", "space_group": "P-3m1", "property": "relaxed structure and formation energy", "method": {"name": "r²SCAN", "program": "dft", "known_error": "On oxides and halides in our tests, it missed measured formation enthalpies by 0.07 eV per atom and volumes by 1% on average. Its competing phases and elements may have used any of our builds. Put on one zero, their energies agreed within 0.13 meV per atom in nine of ten, but about one magnetic run in fifty ended in another state."}, "notes": ["A learned potential took the relaxation's first steps, and DFT finished it. No distortion of lower symmetry was looked for, except any that an order of spins or orbitals brings, so the crystal may be unstable against one.", "The values with spin–orbit coupling rest on a further run, with no atom moved and the spins started along c. All the others leave it out.", "The hull is built from a list of measured and predicted phases of these elements, in the same method. Most of those were relaxed by a learned potential and then loosely by DFT, which in a few left the potential's cell as it was.", "In our tests the cohesive energies of 22 transition metals missed by 0.4 eV per atom on average, and a compound carries its elements' errors in proportion.", "The states at the Fermi level are averaged over about 0.1 eV.", "A label such as K1 counts that element's sites, in the structure's order.", "The formation energy is relative to bcc K, hcp Sc (ferromagnetic in r²SCAN, unlike the real metal; the moments lower that metal by about 40 meV per Sc atom), hcp Os and O₂ molecules.", "Our list of phases has no other structure of this formula, so none was compared.", "Without a U, r²SCAN can turn an insulating oxide or halide with moments into a metal.", "r²SCAN can give a metal moments that are too large, or that the real one lacks, and can choose the wrong order."], "caution": "Some of these results are doubtful; see the notes after them.", "structure": {"cell": {"a": 5.567, "c": 6.851}, "sites": [["K", "1a", 0, 0, 0], ["K", "2d", "1/3", "2/3", 0.3387], ["Sc", "1b", 0, 0, 0.5], ["Os", "2d", "1/3", "2/3", 0.8387], ["O", "3e", 0.5, 0, 0], ["O", "6i", 0.1746, 0.8254, 0.6812]], "relaxed_in": "r²SCAN", "before_relaxation": {"source": "a calculated one from the Alexandria database", "space_group": "P-3m1", "cell": {"a": 5.635, "c": 6.933}, "sites": [["K", "1a", 0, 0, 0], ["K", "2d", "1/3", "2/3", 0.3395], ["Sc", "1b", 0, 0, 0.5], ["Os", "2d", "1/3", "2/3", 0.8387], ["O", "3e", 0.5, 0, 0], ["O", "6i", 0.1743, 0.8257, 0.6808]]}}, "values": {"formation_energy_eV_per_atom": -1.916, "energy_above_hull_meV_per_atom": 0, "cohesive_energy_eV_per_atom": 5.14, "band_gap_eV": 0.0, "states_at_fermi_level_per_eV_per_atom": 0.26, "unenhanced_sommerfeld_coefficient_mJ_per_K2_per_mol_of_atoms": 0.62, "density_g_per_cm3": 6.2, "volume_Å3_per_atom": 12.26, "magnetic_order": "antiferromagnetic", "kind_of_order_is_decided_in_this_method": false, "net_moment_μB_per_formula_unit": 0.0, "formation_energy_with_spin_orbit_eV_per_atom": -1.92, "band_gap_with_spin_orbit_eV": 0.0, "states_at_fermi_level_with_spin_orbit_per_eV_per_atom": 0.26, "dimensions_of_bonding": 3, "is_polar": false, "nearest_neighbours_Å": {"Os–O": 1.87, "Sc–O": 2.09, "K–O": 2.76}, "neighbours": {"K1": "12 O (6 at 2.76 and 6 at 2.78 Å) [KO₁₂ cuboctahedron]", "K2": "12 O (6 at 2.79, 3 at 2.80 and 3 at 2.82 Å) [KO₁₂ cuboctahedron]", "Sc": "6 O at 2.09 Å [ScO₆ octahedron]", "Os": "6 O (3 at 1.87 and 3 at 1.95 Å) [OsO₆ octahedron]", "O1": "2 Os at 1.95 Å (180° apart) and 4 K (2 at 2.78 and 2 at 2.82 Å)", "O2": "1 Os at 1.87 Å, 1 Sc at 2.09 Å (Os–O–Sc 179°) and 4 K (1 at 2.76, 2 at 2.79 and 1 at 2.80 Å)"}, "shortest_distances_of_other_pairs_Å": {"K–Sc": 3.4, "K–Os": 3.4, "K–K": 3.9, "Os–Os": 3.9, "Sc–Os": 3.96}, "lowest_mixture_of_other_formulas": [{"formula": "K2ScOsO6", "space_group": "Fm-3m", "share_of_atoms": 0.667, "formation_energy_eV_per_atom": -2.12, "structure_is_from": "OQMD"}, {"formula": "KOsO3", "space_group": "Pn-3", "share_of_atoms": 0.333, "formation_energy_eV_per_atom": -1.479, "structure_is_from": "Alexandria"}], "energy_above_that_mixture_meV_per_atom": -10}, "notes_on_the_results": {"notes": ["Through its 6 O, Sc shares corners with 6 Os. Through its 6 O, Os shares corners with 3 Sc and 3 Os (Os–O–Os 180°). That count leaves out K.", "The relaxed crystal is itself among the listed phases, one from Alexandria.", "The magnetic order is undecided, since the lowest states are too close to rank with confidence.", "The moments vanish in a run with spin–orbit coupling, so the magnetic order that is given may exist only without it."]}, "run_times": {"relaxation_and_ground_state": ["The learned potential PET-MAD, first guess at the structure, which DFT may not use (15 atoms): 15 s on 4 vCPUs (AMD EPYC).", "r²SCAN single point, 6 runs (15 atoms): from 7 s (135 k-points, light settings) to 28 s (135 k-points, spin-polarised, light settings) on 4 vCPUs (Intel Xeon), summing to 82 s.", "r²SCAN single point, 7 runs (30 atoms, spin-polarised): from 17 s to 48 s (both of those: 72 k-points, light settings) on 16 vCPUs (Intel Xeon), summing to 3.7 min.", "r²SCAN relaxation, 3 runs (spin-polarised): from 18 s (15 atoms, 288 k-points, 5 steps) to 55 s (30 atoms, 144 k-points, 4 steps) on 16 vCPUs (Intel Xeon), summing to 97 s.", "r²SCAN single point with band energies (30 atoms, 243 k-points, bands at 69 k-points, spin-polarised): 38 s on 16 vCPUs (Intel Xeon).", "r²SCAN single point with density of states (30 atoms, 81 k-points, 648-point k-mesh for the density of states, spin-polarised): 82 s on 16 vCPUs (Intel Xeon).", "r²SCAN+SOC single point with density of states, 2 runs (30 atoms, 81 k-points, 648-point k-mesh for the density of states): 3.8 to 4.9 min each on 16 vCPUs (Intel Xeon).", "Together these used 4.4 vCPU-hours."]}}